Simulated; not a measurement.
{"formula": "LiAg2SbCl6", "space_group": "R3", "property": "spin–orbit splittings at the band edges", "method": {"name": "r²SCAN with spin–orbit coupling", "program": "dft", "known_error": "In our tests on 11 semiconductors with no atom heavier than tellurium, r²SCAN's split-off energies were typically 5% under the measured ones (in Carrier and Wei, arXiv:cond-mat/0403409), while its gaps are usually too narrow, and its spin splittings have had only one test against measurement (Sakano et al., arXiv:1205.3005)."}, "notes": ["The bands, and so the gap, were made self-consistent with spin–orbit coupling, with no atom moved.", "Coordinates of k are in the reciprocal axes of the conventional cell.", "The remaining notes are on the crystal's structure and ground state.", "r²SCAN puts Cu's and Ag's filled d levels too high, so such a compound's gap is typically 1 to 2 eV too narrow, and can close.", "With spin–orbit coupling a gap in r²SCAN is usually too narrow, so it needn't be nearer the real one than the gap without."], "caution": "The crystal's structure or ground state is in some doubt; see the notes after the results.", "structure": {"cell": {"a": 6.811, "c": 17.917}, "sites": [["Li", "3a", 0, 0, 0], ["Ag", "3a", 0, 0, 0.2053], ["Ag", "3a", 0, 0, 0.7143], ["Sb", "3a", 0, 0, 0.5034], ["Cl", "9b", 0.0119, 0.6425, 0.2589], ["Cl", "9b", 0.0202, 0.3753, 0.7561]], "relaxed_in": "r²SCAN", "starting_structure": "a calculated one from the Alexandria database"}, "values": {"r²SCAN_gap_without_the_coupling_eV": 3.34, "r²SCAN_gap_with_the_coupling_eV": 3.09, "valence_top_at": "near k = (0.47, −0.28, 0.48)", "conduction_bottom_at": "near k = (0.08, −0.06, 0.06)", "valence_spin_splitting_meV": 43, "conduction_spin_splitting_meV": 46, "conduction_spin_splitting_coefficient_α_eV_Å": 0.32}, "ground_state": {"method": "r²SCAN", "program": "dft", "energy_above_hull_meV_per_atom": 42, "magnetic_order": "none"}, "notes_on_the_results": {"notes": ["Without the coupling, neither edge is a threefold level that lies clear of the other bands, so no split-off energy is given.", "Spins at the valence edge: the band's two branches lie 43 meV apart. The edge is a valley away from the k-points at which time reversal makes them meet, so it has no linear coefficient. Of such points the band comes nearest to the edge at the zone-boundary point k = (0, 0.5, 1), 10 meV lower, near which its branches part by 2αk, with α of 0.13 eV Å roughly along [1 0 0], under 0.05 roughly along [1 3 −1], and next to nothing at right angles to both.", "Spins at the conduction edge: the band's two branches lie 46 meV apart. The edge lies 0.081 Å⁻¹ from Γ, where time reversal makes them meet, and 13 meV lower than the band there. Near Γ they part by 2αk, with a linear coefficient α of 0.32 eV Å across [0 0 1] and 0.11 along it. The spins circle round the point at right angles to k, in Rashba's pattern. Their component along any one axis makes up at most 50% of their squared length, with each direction of k weighted by its splitting squared. Rashba's pattern makes up 93% of the spins' squared length, with the same weights.", "The remaining notes are on the crystal's structure and ground state.", "The crystal's relaxation moved far from the starting structure."]}, "run_times": {"this_property": ["r²SCAN+SOC single point with band energies (10 atoms, 50 k-points, with a search for the band edges over many further k-points): 44 s on 16 vCPUs (Intel Xeon)."]}}